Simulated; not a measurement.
{"formula": "Co3Ni12Al", "space_group": "P4/mmm", "property": "Bader charges", "method": {"name": "r²SCAN, with Bader's analysis of the density", "program": "our DFT code", "known_error": "In our tests on over 100 crystals, our DFT code's and VASP's mean charges of an element differed by 0.01 e in the median, and by about 0.3 e at most, in perchlorates, where our DFT code's match a calculation with all the electrons."}, "notes": ["Sites are numbered by element in the order of the structure's list, and are given only where an element's atoms differ by 0.05 e or more.", "A Bader charge is not an oxidation state: in a salt it's usually smaller, and in an alloy it also counts how the atoms share the space.", "Our own script averages the atoms' charges, and gives any maximum of the density on a bond between two like atoms of a non-metal or metalloid to those atoms.", "Electrons between the atoms, as in an electride, count as an atom's unless the density has a maximum there.", "The remaining notes are on the crystal's structure and ground state.", "r²SCAN puts the magnetic metals Cr, Fe and Co too low in energy beside many of their compounds, so one that has been made can seem unstable, most of all where that element is among its competing phases.", "r²SCAN can give a metal moments that are too large, or that the real one lacks, and can choose the wrong order."], "values": {"mean_charges_e": {"Co": 0.24, "Ni": -0.23, "Al": 2.05}, "charges_of_unlike_sites_e": {"Ni1": -0.09, "Ni2": -0.74, "Ni3": -0.07, "Ni4": -0.08, "Ni5": -0.37}, "mean_basin_volumes_Å3": {"Co": 10.3, "Ni": 11.3, "Al": 4.9}}, "structure": {"cell": {"a": 3.488, "c": 14.093}, "sites": [["Co", "1a", 0, 0, 0], ["Co", "2g", 0, 0, 0.2486], ["Ni", "1c", 0.5, 0.5, 0], ["Ni", "1d", 0.5, 0.5, 0.5], ["Ni", "2h", 0.5, 0.5, 0.249], ["Ni", "4i", 0, 0.5, 0.1243], ["Ni", "4i", 0, 0.5, 0.3724], ["Al", "1b", 0, 0, 0.5]], "relaxed_in": "r²SCAN", "starting_structure": "a calculated one, made by putting other elements into a structure from the Materials Project or the Crystallography Open Database and relaxing it with the learned potential PET-OMat"}, "ground_state": {"method": "r²SCAN", "program": "our DFT code", "energy_above_hull_meV_per_atom": 23, "magnetic_order": "ferromagnetic"}, "run_times": {"this_property": ["Our DFT code, r²SCAN single point with Bader charges (16 atoms, 1,568 k-points, spin-polarised): 93 s on 16 vCPUs (Intel Xeon)."]}}